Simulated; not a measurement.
{"formula": "MgTe", "space_group": "R-3m", "property": "refractive index and optical absorption", "method": {"name": "r²SCAN+rVV10 by independent particles, moved to HSE06's gap, without excitons, local fields, phonons or spin–orbit coupling", "program": "dft", "known_error": "In our tests on 54 crystals with direct gaps over 1.2 eV, it missed the refractive index measured below the gap by 3% on average, while Abbe numbers were about a quarter too high, and absorption near the edge was often only half the measured."}, "notes": ["Local fields would lower the index and the absorption most for light polarised perpendicular to its layers. In our tests on four layered semiconductors, that index less the one within the layers was 0.2 to 0.6 too high, so a large birefringence may be half the real one, and a small one many times too small or of the wrong sign. If p, d or f levels of Te form a band edge, spin–orbit coupling mixes them, which can shrink the spread between polarisations.", "The onsets share the error of HSE06's gap. In our tests on 150 semiconductors to which it gave 1 to 4 eV, HSE06 missed the measured gap by 0.3 eV on average, and was up to about 1 eV too narrow in ionic ones.", "The remaining notes are on the crystal's structure and ground state.", "The gap in r²SCAN+rVV10 is typically 20 to 30% too narrow, by our tests.", "With spin–orbit coupling a gap in r²SCAN+rVV10 is usually too narrow, so it needn't be nearer the real one than the gap without."], "caution": "Some of these results are doubtful; see the notes after them.", "structure": {"cell": {"a": 4.633, "c": 21.358}, "sites": [["Mg", "6c", 0, 0, 0.1173], ["Te", "6c", 0, 0, 0.2526]], "relaxed_in": "r²SCAN+rVV10", "starting_structure": "a calculated one from the Alexandria database"}, "values": {"refractive_index_at_long_wavelengths": 2.31, "electronic_permittivity": 5.35, "refractive_index_at_589_nm": 2.46, "refractive_index_at_589_nm_by_polarisation": {"across c": 2.46, "along c": 2.45}, "birefringence_at_long_wavelengths": 0.014, "birefringence_at_589_nm": 0.013, "abbe_number": 12, "onset_of_direct_absorption_at_1_per_μm_eV": 3.24, "onset_above_band_gap_eV": 0.4, "onset_of_direct_absorption_at_10_per_μm_eV": 4.21, "direct_absorption_at_589_nm_per_μm": 0, "efficiency_of_an_ideal_solar_cell_0.5_μm_thick_by_direct_absorption_percent": 2.9}, "ground_state": {"method": "r²SCAN+rVV10", "program": "dft", "energy_above_hull_meV_per_atom": 71, "magnetic_order": "none"}, "notes_on_the_results": {"notes": ["Every transition is moved up by 0.24 eV, which makes the least direct gap 2.96 eV, as in HSE06. The band gap in HSE06 is 2.83 eV, and without phonons nothing is absorbed between the two.", "The transition across r²SCAN+rVV10's least direct gap, at Γ, is allowed: its Kane energy 2|p|²/m is 3.15 eV, as a mean over polarisations (0.00 across c and 9.4 along c).", "Some polarisation reaches 1 per μm at 3.00 eV, and at 3.54 eV all of them do, a spread of 0.54 eV. By axis, it is first reached at 3.54 eV across c and 3.00 eV along c.", "Up to 10 eV, the mean ε₂, smoothed by 0.1 eV, has peaks of 16 at 5.3 eV and 11 at 6.5 eV.", "Sunlight (AM1.5G) offers 2.9 mA/cm² above the band gap of 2.83 eV, of which a film 500 nm thick on a mirror, with no reflection at its front, absorbs 1.3 by direct transitions. With only the radiative loss of a perfect absorber with that gap, a film's efficiency would be 2.9%.", "Spin–orbit coupling, which is left out, narrows the least direct gap by 0.16 eV, and may move the onsets by as much.", "The remaining notes are on the crystal's structure and ground state.", "The crystal lies 71 meV per atom above another structure of this formula, a measured one (COD 1538744) in space group P6_3mc."]}, "run_times": {"this_property": ["HSE06 single point with band energies (4 atoms, 108 k-points, bands at 1 k-point): 13 s on 16 vCPUs (AMD EPYC).", "r²SCAN+rVV10 single point with independent-particle optics (4 atoms, 196 k-points, 50 bands, k·p interpolation between the k-points): 23 s on 4 vCPUs (AMD EPYC).", "r²SCAN+rVV10 single point with independent-particle optics (4 atoms, 196 k-points, 1 k-point for the optics, 11 empty bands): 10 s on 4 vCPUs (AMD EPYC).", "Together these used 5.7 vCPU-minutes."]}}